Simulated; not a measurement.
{"formula": "SnMoF6", "space_group": "P-1", "property": "altermagnetism and spin splitting", "method": {"name": "r²SCAN+U (U = 2.7 eV on Mo)", "program": "dft", "known_error": "Its classing of a given order agreed with a second analysis for all 137 antiferromagnets in our tests, so it is as sure as the calculated order and structure."}, "notes": ["These values belong to the calculated collinear order, which may well not be the real one, and another order would have others.", "The values leave out spin–orbit coupling.", "The remaining notes are on the crystal's structure and ground state.", "The gap in r²SCAN+U may be too narrow, but a U on Mo or W can also open a gap in a crystal that is really a metal.", "r²SCAN+U can choose the wrong magnetic order, or give one to a crystal that really has none."], "caution": "The crystal's structure or ground state is in some doubt; see the notes after the results.", "structure": {"cell": {"a": 5.117, "b": 5.573, "c": 5.924, "alpha": 91.44, "beta": 66.5, "gamma": 61.54}, "sites": [["Sn", "1a", 0, 0, 0], ["Mo", "1g", 0, 0.5, 0.5], ["F", "2i", 0.1708, 0.5681, 0.719], ["F", "2i", 0.1432, 0.7147, 0.2824], ["F", "2i", 0.4405, 0.1405, 0.2678]], "relaxed_in": "r²SCAN+U (U = 2.7 eV on Mo)", "starting_structure": "a calculated one from the Open Quantum Materials Database"}, "values": {"is_altermagnet": false, "largest_spin_moment_within_a_sphere_μB": 1.1}, "ground_state": {"method": "r²SCAN+U", "program": "dft", "energy_above_hull_meV_per_atom": 137, "magnetic_order": "antiferromagnetic", "kind_of_order_is_decided_in_this_method": false}, "notes_on_the_results": {"notes": ["In the calculated order, spins are parallel out to 5.57 Å, and opposed in all of the Mo–Mo pairs at 5.92 Å and in all at 6.09 Å. The real crystal's pattern can be another.", "It isn't an altermagnet, since a translation takes one spin's atoms to the other's, which makes the two spins' bands the same at every k-point. None of the orders that were searched is one.", "The remaining notes are on the crystal's structure and ground state.", "The magnetic order is undecided, since the lowest states are too close to rank with confidence.", "The gap depends on the order: in r²SCAN+U and on the same k-points, another state, with a net moment of 2.0 μB per formula unit, has a gap that is 0.28 eV narrower."]}}